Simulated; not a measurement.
{"material": "amorphous Si₃₈Al₂₇Mg₂₅Zr₁₀ oxide", "family": "silicate glasses and oxynitrides", "design": {"base": "Si", "second": "Zr", "second_percent": 10, "third": "Al", "third_percent": 27, "fourth": "Mg", "fourth_percent": 25, "nitrogen": 0}, "nominal_atomic_percent": {"Al": 10.33, "Mg": 9.56, "O": 61.76, "Si": 14.53, "Zr": 3.82}, "method": "One cell of this glass, which learned potentials quenched from the melt and DFT then relaxed. One cell's values scatter about the glass's. Springs kept the hot anions from pairing. So fast a quench leaves more disorder than a real glass has, and the composition may really crystallise or unmix. VASP then calculated the cells in r²SCAN+rVV10 at one k-point, without spin. A cell counts as relaxed if no force is over 0.15 eV/Å. A learned potential proposes how the ions follow a strain or a field, and directions in which it slides are pinned. That can leave one cell's modulus a fifth too high. The moduli are Voigt's averages, an upper bound. Neighbours are counted within 1.32 times the cation's usual distance to its three nearest anions, and their means are over the cations. The mean bond length averages each kind of bond's median. The formation energy is from the elements' crystals and molecules, whose runs had their own cutoff and k-meshes, with no correction. The electrons' responses are plain r²SCAN's. The spectrum is of independent electrons on a finer mesh, with the empty bands raised by HSE06's shift. Tauc's line is fitted where α is 30,000 to 200,000 per cm, and no gap is given where it ends well below the cells' lowest transitions. The index is at 633 nm, from ε∞ in a finite field, with that spectrum's dispersion.", "check_against_measurements": {"summary": "Against measurements on dense films and bulk glasses of oxides and oxynitrides, this method's mean error, and its root-mean-square error in a change, were: density 1% low and 5% (45 cases); Young's modulus 18% low and 21% (29 cases); index 1% high and 3% (34 cases); dielectric constant κ 3% low and 37% (76 cases); Tauc gap 13% low and 23% (31 cases, and 1 with no value). Over amorphous materials of all sorts, they were 1% high and 2% for 50 bond lengths, and 1% high and 13% for 53 coordination numbers. No formation energy or thermal conductivity was compared.", "properties": {"density": {"bar": "met", "least_change_taken_as_resolved": "12%"}, "Young's modulus": {"bar": "missed, with an error in a change of 21% (23% among films), against a bar of 11% and 64% for predicting no change", "least_change_taken_as_resolved": "26%"}, "refractive index": {"bar": "missed, with an error in a change of 4.1% among films, against a bar of 3.5% and 19% for predicting no change", "least_change_taken_as_resolved": "7%"}, "dielectric constant κ": {"bar": "missed, with an error in a change of 37% (45% among films), against a bar of 15% and 90% for predicting no change", "least_change_taken_as_resolved": "57%"}, "Tauc gap": {"bar": "missed, with an error in a change of 23%, against a bar of 9% and 39% for predicting no change", "least_change_taken_as_resolved": "26%"}, "mean bond length": {"bar": "missed, with an error in a change of 2.7% among films, against a bar of 2% and 22% for predicting no change", "least_change_taken_as_resolved": "4%"}, "mean coordination number": {"bar": "missed, with an error in a change of 13% (15% among films), against a bar of 10% and 69% for predicting no change", "least_change_taken_as_resolved": "17%"}}}, "atoms_in_the_cell": {"Al": 10, "Mg": 9, "O": 60, "Si": 14, "Zr": 4}, "density_g_per_cm3": 3.171, "youngs_modulus_gpa": 116.662, "mean_coordination": 4.541, "mean_bond_length_angstrom": 1.858, "formation_energy_ev_per_atom": -3.109, "bulk_modulus_gpa": 84.181, "shear_modulus_gpa": 45.965, "failures": [], "structure_from_the_learned_potential": {"cubic_cell_side_angstrom": 10.502, "positions_angstrom": {"Al": [[6.175, 3.135, 3.289], [8.933, 2.487, 3.967], [2.237, 6.215, 6.273], [8.583, 2.812, 7.093], [0.112, 4.895, 7.841], [6.649, 1.476, 8.882], [2.594, 9.274, 8.396], [7.246, 10.279, 0.911], [9.556, 0.088, 8.265], [2.828, 3.484, 6.381]], "Mg": [[0.515, 2.159, 9.598], [8.33, 2.568, 0.95], [3.356, 1.129, 5.292], [7.819, 0.067, 5.861], [4.706, 9.317, 10.236], [0.626, 3.783, 4.887], [7.711, 6.022, 6.704], [0.211, 7.68, 8.855], [3.302, 3.753, 2.956]], "O": [[6.841, 9.16, 4.897], [5.895, 6.329, 5.63], [6.692, 5.578, 8.231], [1.063, 6.373, 7.537], [7.037, 2.706, 7.806], [2.455, 0.475, 8.795], [10.325, 6.951, 2.953], [4.392, 9.93, 5.674], [2.039, 8.177, 2.7], [0.129, 2.04, 3.637], [9.39, 5.335, 1.242], [3.258, 5.522, 9.464], [8.023, 4.087, 10.09], [3.054, 2.852, 9.614], [4.791, 8.134, 3.478], [6.942, 8.097, 7.476], [3.203, 7.612, 5.829], [6.708, 9.138, 10.081], [8.416, 1.925, 5.515], [9.151, 4.479, 6.91], [0.555, 8.319, 5.067], [4.015, 0.257, 0.845], [7.033, 7.357, 2.774], [1.762, 10.439, 5.388], [0.849, 0.115, 1.864], [5.64, 3.67, 4.912], [9.5, 6.173, 9.106], [3.665, 5.037, 6.256], [2.339, 2.182, 2.008], [4.203, 5.423, 3.683], [0.142, 8.364, 0.74], [4.775, 2.353, 2.567], [3.591, 2.116, 7.092], [6.66, 4.74, 2.666], [7.553, 0.071, 8.013], [10.315, 2.375, 1.037], [2.594, 3.025, 4.706], [5.397, 3.796, 9.739], [4.278, 8.784, 8.248], [1.074, 9.096, 7.554], [6.304, 5.945, 0.353], [3.457, 0.32, 3.453], [9.105, 8.87, 8.812], [4.105, 7.49, 0.655], [9.654, 10.155, 6.432], [9.738, 1.835, 8.078], [7.649, 2.278, 2.816], [0.158, 4.099, 9.504], [3.89, 4.617, 1.241], [5.015, 0.922, 8.948], [1.225, 3.85, 6.855], [2.134, 8.01, 9.556], [8.863, 10.115, 1.428], [1.666, 6.311, 0.932], [1.119, 5.793, 4.898], [9.311, 4.212, 3.955], [7.241, 1.292, 0.028], [8.922, 6.627, 4.985], [10.488, 0.178, 9.852], [6.34, 9.9, 2.322]], "Si": [[3.888, 4.177, 10.176], [10.304, 9.967, 0.797], [0.754, 1.709, 2.169], [3.603, 1.584, 8.655], [6.335, 8.736, 3.419], [6.608, 4.914, 9.623], [0.93, 7.446, 1.825], [10.453, 6.901, 4.614], [9.439, 4.984, 10.173], [3.738, 1.147, 2.097], [2.843, 6.814, 10.381], [7.508, 9.0, 8.658], [0.609, 9.59, 6.089], [4.944, 5.127, 5.125]], "Zr": [[5.24, 6.282, 1.995], [8.42, 5.718, 2.961], [5.153, 8.3, 6.436], [3.008, 8.983, 4.217]]}}, "structure_relaxed_by_dft": {"cubic_cell_side_angstrom": 10.493, "positions_angstrom": {"Al": [[6.173, 3.13, 3.291], [8.927, 2.485, 3.966], [2.236, 6.215, 6.262], [8.583, 2.814, 7.087], [0.114, 4.897, 7.834], [6.648, 1.482, 8.877], [2.587, 9.26, 8.39], [7.234, 10.277, 0.916], [9.556, 0.088, 8.257], [2.827, 3.481, 6.379]], "Mg": [[0.517, 2.155, 9.588], [8.32, 2.58, 0.953], [3.361, 1.127, 5.287], [7.803, 0.068, 5.867], [4.703, 9.297, 10.234], [0.626, 3.782, 4.887], [7.712, 6.021, 6.695], [0.206, 7.677, 8.84], [3.297, 3.752, 2.956]], "O": [[6.827, 9.158, 4.898], [5.896, 6.328, 5.618], [6.683, 5.583, 8.22], [1.053, 6.378, 7.519], [7.037, 2.705, 7.796], [2.454, 0.466, 8.79], [10.312, 6.945, 2.949], [4.386, 9.926, 5.683], [2.037, 8.165, 2.685], [0.131, 2.04, 3.636], [9.4, 5.323, 1.25], [3.261, 5.51, 9.446], [8.026, 4.087, 10.082], [3.056, 2.841, 9.615], [4.782, 8.123, 3.478], [6.938, 8.099, 7.469], [3.196, 7.613, 5.822], [6.703, 9.134, 10.083], [8.409, 1.927, 5.514], [9.145, 4.479, 6.905], [0.554, 8.315, 5.059], [4.01, 0.262, 0.83], [7.029, 7.357, 2.777], [1.757, 10.44, 5.374], [0.848, 0.108, 1.871], [5.633, 3.66, 4.914], [9.495, 6.173, 9.1], [3.659, 5.038, 6.252], [2.34, 2.181, 2.008], [4.196, 5.418, 3.684], [0.133, 8.349, 0.732], [4.777, 2.355, 2.562], [3.586, 2.113, 7.091], [6.652, 4.734, 2.672], [7.556, 0.074, 8.02], [10.305, 2.371, 1.034], [2.596, 3.021, 4.704], [5.403, 3.79, 9.741], [4.272, 8.769, 8.254], [1.07, 9.095, 7.544], [6.315, 5.948, 0.36], [3.463, 0.316, 3.449], [9.104, 8.862, 8.807], [4.1, 7.476, 0.651], [9.637, 10.148, 6.425], [9.741, 1.835, 8.062], [7.645, 2.27, 2.814], [0.166, 4.095, 9.492], [3.888, 4.616, 1.244], [5.02, 0.917, 8.935], [1.227, 3.855, 6.851], [2.125, 7.995, 9.544], [8.85, 10.1, 1.432], [1.656, 6.288, 0.925], [1.125, 5.79, 4.883], [9.303, 4.208, 3.952], [7.238, 1.299, 0.032], [8.91, 6.621, 4.985], [10.482, 0.178, 9.845], [6.32, 9.9, 2.323]], "Si": [[3.889, 4.167, 10.171], [10.293, 9.955, 0.798], [0.758, 1.706, 2.168], [3.604, 1.576, 8.65], [6.324, 8.733, 3.419], [6.61, 4.917, 9.617], [0.922, 7.432, 1.815], [10.444, 6.894, 4.608], [9.445, 4.984, 10.17], [3.741, 1.147, 2.092], [2.837, 6.798, 10.368], [7.504, 8.992, 8.66], [0.603, 9.592, 6.078], [4.941, 5.123, 5.127]], "Zr": [[5.228, 6.28, 1.999], [8.407, 5.717, 2.958], [5.148, 8.295, 6.439], [2.992, 8.976, 4.205]]}}, "run_times": ["melt and quench on the learned potential PET-MAD-S 1.6 (with VASP's single points, to correct its pressure), 6 runs (97 to 102 atoms): 3,013 to 6,127 s each on 4 vCPUs (AMD EPYC, Intel Xeon).", "r²SCAN+rVV10 relaxation in VASP, 6 runs (97 to 102 atoms): 266 to 375 s each on 16 vCPUs (AMD EPYC, Intel Xeon).", "r²SCAN response to a field in VASP, 4 runs (97 to 102 atoms): 890 to 1,208 s each on 16 vCPUs (AMD EPYC, Intel Xeon).", "r²SCAN+rVV10 force constants in VASP, 4 runs (97 to 102 atoms): 561 to 685 s each on 16 vCPUs (AMD EPYC).", "r²SCAN+rVV10 elastic constants in VASP, 6 runs (97 to 102 atoms): 545 to 1,034 s each on 16 vCPUs (AMD EPYC, Intel Xeon).", "HSE06 levels in VASP, 4 runs (97 to 102 atoms): 90 to 153 s each on 16 vCPUs (AMD EPYC, Intel Xeon).", "r²SCAN optical spectrum in VASP, 4 runs (97 to 102 atoms): 332 to 514 s each on 16 vCPUs (AMD EPYC, Intel Xeon)."]}